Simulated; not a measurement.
{"formula": "Pr3Sn", "space_group": "Pm-3m", "property": "orbital make-up of the electronic states", "method": {"name": "r²SCAN, with Löwdin's projections of the states", "program": "our DFT code", "known_error": "In our tests on 61 crystals, our DFT code and VASP agreed within 0.05 eV on a centre and 1 point on a share nine times in ten, but another choice of orbitals often changes a share by 10 to 60% of itself, and typically moves a centre by 0.1 eV, or by 0.3 for an early metal's d and 0.7 for a metal's p."}, "notes": ["Our DFT code projects the states on free atoms' orbitals, made orthogonal by Löwdin's method, and our own script averages over energy, so counts and shares are approximate.", "A shell's centre is the mean energy of the middle 80% of its filled states, over all its element's atoms, and its marks are the means around their 10% and 90% points. Its count includes its share of the bonds, so a formally empty shell has one too.", "Energies are from the Fermi level, and states are counted down to −17 eV. A shell may have gaps between its marks, so its centre is a mean and needn't be a level. Weight in a distant band can pull a mark far out, and the centre too.", "Densities of states are of both spins, and are converged to about 5%, except beside narrow peaks and in dips. Those at the Fermi level are averaged over about 0.1 eV, so beside a steep edge they take in its tail.", "The rest of the states lies in shells that aren't named, such as most elements' outer s, or in no orbital, as between the atoms. Most metals' empty p shells aren't projected on, so their neighbours' counts and shares take in part of that weight.", "The d shell of Pr is wide enough to take in part of the neighbours' states, so its weight in the filled states and at the Fermi level can be too high.", "These states are calculated without spin–orbit coupling, which would split Sn 5p.", "The remaining notes are on the crystal's structure and ground state.", "Pr is calculated as trivalent, with its 4f electrons held in the core, so their moment and levels are left out. Its PAW file is pslibrary's, regenerated with an added f projector that was set by agreement with VASP.", "The ground state's values with spin–orbit coupling are our DFT code's without it, plus the changes that VASP finds in r²SCAN, since our DFT code can't add it with our PAW files that hold 4f electrons in the core."], "caution": "The crystal's structure or ground state is in some doubt; see the notes after the results.", "structure": {"cell": {"a": 4.991}, "sites": [["Pr", "3c", 0, 0.5, 0.5], ["Sn", "1a", 0, 0, 0]], "relaxed_in": "r²SCAN", "starting_structure": "a measured one from the Crystallography Open Database"}, "values": {"filled_shells": {"Pr 5d": {"electrons_per_atom": 2.3, "centre_eV": -1.23, "lower_mark_eV": -3.4, "upper_mark_eV": -0.2}, "Sn 5s": {"electrons_per_atom": 1.4, "centre_eV": -7.29, "lower_mark_eV": -7.6, "upper_mark_eV": -6.9}, "Sn 5p": {"electrons_per_atom": 2.9, "centre_eV": -2.05, "lower_mark_eV": -2.9, "upper_mark_eV": -1.2}}, "states_at_the_fermi_level_per_eV_per_atom": 1.24, "mean_states_per_eV_per_atom_in_ranges_from_the_fermi_level": {"−1.5 to 0 eV": 0.82, "−0.3 to 0 eV": 1.17, "0 to 0.3 eV": 1.1, "0 to 1.5 eV": 1.1}, "shares_at_the_fermi_level_percent": {"Pr 5d": 85, "Sn 5p": 7, "the rest": 8}, "states_at_the_fermi_level_per_eV_per_atom_of_its_element": {"Pr 5d": 1.4, "Sn 5s": 0.023, "Sn 5p": 0.35}}, "ground_state": {"method": "r²SCAN", "program": "our DFT code", "energy_above_hull_meV_per_atom": 26, "magnetic_order_without_4f_moments": "none", "kind_of_order_is_decided_in_this_method": false}, "notes_on_the_results": {"notes": ["Within 1.5 eV of the Fermi level the density of states, per eV and atom and averaged over about 0.1 eV, is highest (1.77) at +1.00 eV. It stays above half of that from +0.78 to +1.38 eV. Within 1.5 eV of the Fermi level it is lowest (0.42) at −1.15 eV.", "The remaining notes are on the crystal's structure and ground state.", "Learned potentials relaxed some other structures of this formula and put them higher, and DFT didn't calculate them, so one may still be lower.", "A rougher run with a net moment of 1 μB held in the primitive cell lay 6.5 meV per atom lower, so a state with moments probably lies lower."]}, "run_times": {"this_property": ["Our DFT code, r²SCAN single point with density of states (4 atoms, 7×7×7 k-mesh, 13×13×13 k-mesh for the density of states, spin-polarised): 57 s on 4 vCPUs (Intel Xeon)."]}}